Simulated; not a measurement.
{"formula": "MgCdTe2", "space_group": "Pmc2_1", "property": "point defect", "of": {"defect": "interstitial Te"}, "method": {"name": "HSE06 supercell at one k-point, with the atoms held where r²SCAN+rVV10 left them after a search in PBEsol, and corrected for its size", "program": "VASP 6.6.1, with our DFT code for the band gap and the permittivities, and pydefect 0.10.1 for the correction", "known_error": "This sort of defect wasn't checked systematically, but donors' levels deeper than 0.1 eV were 0.3 eV from measured ones on average, and anion vacancies' 0.5 eV."}, "notes": ["Charges from +4 to −2 were calculated, in a supercell of 48 atoms whose images lie 10.9 Å apart. There, at one mean-value k-point, away from Γ, VASP relaxed 23 defect structures with PBEsol, and then, with r²SCAN+rVV10, the best at each charge that the defect held. A relaxation stops, often at its first step in the second functional, once it is predicted to gain under 4 meV more in the first or 8 meV in the second, and that gain is counted. One that runs out of steps may have up to 50 meV left. The size correction (after Kumagai and Oba) uses a static permittivity of 8.3 to 8.8 by axis.", "Each charge's spin was chosen in PBEsol, at a k-point that splits degenerate levels, so a higher one may be the true one. Only its likeliest places were calculated, so a lower one may have been missed. Only the nearest neighbours are listed, so longer bonds may be left out.", "The remaining notes are on the crystal's structure and ground state.", "The gap in r²SCAN+rVV10 is typically 20 to 30% too narrow, by our tests.", "With spin–orbit coupling a gap in r²SCAN+rVV10 is usually too narrow, so it needn't be nearer the real one than the gap without."], "caution": "Some of these results are doubtful; see the notes after them.", "values": {"host_band_gap_eV": 2.42, "stable_charges": [2, 1, 0, -2], "further_charges_may_be_stable": true, "transition_levels": [{"charges": "+2/+1", "above_valence_band_eV": 0.2, "below_conduction_band_eV": 2.21}, {"charges": "+1/0", "above_valence_band_eV": 0.48, "below_conduction_band_eV": 1.94}, {"charges": "0/-2", "above_valence_band_eV": 2.37, "below_conduction_band_eV": 0.04}]}, "structure": {"cell": {"a": 4.588, "b": 7.908, "c": 7.498}, "sites": [["Mg", "2a", 0, 0.1665, 0], ["Cd", "2b", 0.5, 0.3332, 0.4986], ["Te", "2a", 0, 0.1639, 0.6283], ["Te", "2b", 0.5, 0.3293, 0.1211]], "relaxed_in": "r²SCAN+rVV10", "starting_structure": "a calculated one from the Alexandria database"}, "ground_state": {"method": "r²SCAN+rVV10", "program": "our DFT code", "energy_above_hull_meV_per_atom": 4, "magnetic_order": "none"}, "notes_on_the_results": {"notes": ["VASP then ran HSE06 on six of the defect's structures and on the perfect cell, with the atoms held. Those are the states that were stable in r²SCAN or might become so, and the hybrid hasn't tested any other charge. The valence-band top is the perfect cell's highest level, moved by r²SCAN's step from its k-point to the true top, and the gap of 2.4 eV is HSE06's by our DFT code. These values leave out spin–orbit coupling, which narrows the ground state's gap by 0.25 eV.", "As the Fermi level rises through the gap, the defect's charge goes from +2 to +1, then 0, then −2. (+2/+1) lies 0.20 eV above the valence-band top and 2.21 eV below the conduction-band bottom. (+1/0) lies 0.48 eV above the valence-band top and 1.94 eV below the conduction-band bottom. (0/−2) lies 2.37 eV above the valence-band top and 0.04 eV below the conduction-band bottom. It takes more than one electron at once, but there the charge −1 lies 0.09 eV higher, so near that a negative U isn't shown.", "Counting from the valence-band top, the study from r²SCAN+rVV10's energies, in the same gap, has (+2/+1) at 0.17 eV; (+1/0) at 0.48 eV; (0/−2) at 2.28 eV.", "At a charge of −2, it has 4 Cd at 2.84 to 3.18 Å and 2 Mg at 2.93 to 2.96 Å, and one Te atom has moved 0.9 Å away from it. At a charge of 0, it has 2 Mg at 2.69 to 2.89 Å and 1 Te at 2.81 Å, and one Te atom has moved 1.4 Å away from it. At a charge of +1, with one unpaired electron and 66% of the atoms' spin on two Te, it has 1 Te at 2.75 Å, 2 Mg at 2.78 to 3.01 Å and 1 Cd at 3.20 Å, and one Te atom has moved 1.5 Å away from it. At a charge of +2, it has 1 Mg at 2.80 Å and 3 Te at 2.80 to 3.10 Å, and one Mg atom has moved 1.7 Å away from it.", "That near the valence-band top, and at so high a charge, (+2/+1) may not lie in the gap at all, given the error of the correction for the cell's size. That near the conduction-band bottom, and at so high a charge, (0/−2) may not lie in the gap at all, given the error of the correction for the cell's size. Not every starting structure settled in the search for a distortion that traps a hole at a charge of −2, so a lower state at a charge of −1 may have been missed.", "HSE06 often makes so wide a gap too narrow, by a few tenths of an eV or, in the widest, by over 2 eV, so levels may lie further from one edge or both than is given, and one just inside the true gap may be missed.", "Another form of this crystal is 1 meV per atom lower, so this one may be unstable to a distortion that this supercell can't hold."]}, "run_times": {"this_property": ["Our DFT code, r²SCAN single point, 2 runs (8 atoms): 8 s (45 k-points) and 16 s (144 k-points) on 4 vCPUs (AMD EPYC).", "Our DFT code, r²SCAN single point with band energies, 3 runs (8 atoms): from 9 s (45 k-points, bands at 4 k-points) to 16 s (45 k-points, bands at 48 k-points) on 4 vCPUs (AMD EPYC), summing to 37 s.", "Our DFT code, HSE06 single point with band energies (8 atoms, 45 k-points, bands at 2 k-points): 67 s on 16 vCPUs (AMD EPYC).", "Our DFT code, r²SCAN DFPT Γ-point phonons, permittivity and Born charges with their ground state (8 atoms, 54 k-points, 128-point k-mesh for the density and further k-points of its own for the field's response): 78 s on 16 vCPUs (AMD EPYC).", "pydefect, finite-size charge corrections, 38 runs: 2 to 4 s each on 4 vCPUs, summing to 87 s.", "Its runs, timed or not, include those on the perfect crystal, and the semilocal search for the defect's structures."]}}